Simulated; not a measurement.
{"formula": "LaFeGe2O7", "space_group": "P2_1/c", "property": "electronic permittivity and Born charges", "method": {"name": "HSE06 perturbation theory, with the ions held, on the structure from r²SCAN+U (U = 2.5 eV on Fe), in its magnetic order and averaged over that order's domains", "program": "dft", "known_error": "In our tests of HSE06 on 15 magnetic insulators, beside four in which it gave no value or didn't finish, the electronic permittivity was typically 6% from the measured one, and no crystal's mean error was much over 10%, except in two compounds of Eu, whose values were 20 and 51% too high."}, "notes": ["The indices and the reflectance, at normal incidence, hold well below the gap and above the vibrations, and the polarisability is by Clausius and Mossotti's relation. A single permittivity is a mean over directions, and the single index and the reflectance follow from the mean electronic permittivity. The principal indices are listed lowest first, and the birefringence is their spread.", "Tensors have x along a and y in the plane of a and b, and a Born tensor is that of the atom at its site's listed position, with a row for each direction of the field. An element's sites are numbered in the structure's order.", "The structure's stability wasn't tested in HSE06.", "The remaining notes are on the crystal's structure and ground state.", "In our tests on oxides, the gap in r²SCAN with a U missed measured ones by 0.5 eV on average, and was about as often too wide as too narrow.", "r²SCAN+U can choose the wrong magnetic order, or give one to a crystal that really has none."], "values": {"electronic_permittivity": 3.71, "refractive_index": 1.93, "principal_refractive_indices": [1.882, 1.912, 1.985], "birefringence": 0.102, "reflectance_below_the_gap": 0.1, "electronic_polarisability_Å3_per_formula_unit": 16.2, "electronic_permittivity_tensor": [[3.61, 0, -0.05], [0, 3.94, 0], [-0.05, 0, 3.59]], "born_charges_e": [{"site": "La", "mean": 4.16, "tensor": [[4.24, 0.04, -0.13], [-0.03, 4.09, -0.11], [0.05, -0.01, 4.13]]}, {"site": "Fe", "mean": 3.51, "tensor": [[3.13, 0.13, -0.29], [0.15, 4.1, 0.16], [-0.33, 0.07, 3.3]]}, {"site": "Ge1", "mean": 3.54, "tensor": [[3.35, -0.22, -0.11], [-0.11, 3.87, 0.2], [0.03, -0.15, 3.41]]}, {"site": "Ge2", "mean": 3.67, "tensor": [[3.61, 0, 0.3], [0.04, 3.89, -0.57], [0.01, 0.04, 3.52]]}, {"site": "O1", "mean": -2.16, "tensor": [[-2.36, -0.37, -0.59], [-0.25, -2.03, -0.2], [-0.5, -0.28, -2.1]]}, {"site": "O2", "mean": -2.15, "tensor": [[-1.76, -0.44, -0.38], [-0.35, -3.11, -0.04], [-0.17, 0.15, -1.58]]}, {"site": "O3", "mean": -2.18, "tensor": [[-1.48, -0.27, 0.72], [-0.26, -2.53, 0.3], [0.74, 0.35, -2.52]]}, {"site": "O4", "mean": -2.16, "tensor": [[-1.63, 0.37, 0.41], [0.3, -2.89, -0.16], [0.44, -0.13, -1.94]]}, {"site": "O5", "mean": -2.06, "tensor": [[-1.38, 0, 0.5], [0.03, -1.94, -0.04], [0.54, 0.04, -2.86]]}, {"site": "O6", "mean": -2.1, "tensor": [[-2.73, 0.22, -0.22], [0.15, -2.19, 0.06], [-0.46, 0.07, -1.37]]}, {"site": "O7", "mean": -2.08, "tensor": [[-2.99, 0.02, -0.23], [0.04, -1.26, 0.02], [-0.35, 0.07, -1.98]]}]}, "structure": {"cell": {"a": 7.335, "b": 6.677, "c": 13.113, "beta": 117.28}, "sites": [["La", "4e", 0.239, 0.1467, 0.4764], ["Fe", "4e", 0.2135, 0.1041, 0.7325], ["Ge", "4e", 0.214, 0.6569, 0.4588], ["Ge", "4e", 0.2961, 0.5914, 0.7187], ["O", "4e", 0.0086, 0.6701, 0.9206], ["O", "4e", 0.1556, 0.6856, 0.1863], ["O", "4e", 0.2055, 0.0455, 0.873], ["O", "4e", 0.2195, 0.1048, 0.2786], ["O", "4e", 0.2504, 0.5061, 0.5784], ["O", "4e", 0.4094, 0.6788, 0.9837], ["O", "4e", 0.4385, 0.1275, 0.6985]], "relaxed_in": "r²SCAN+U (U = 2.5 eV on Fe)", "starting_structure": "a calculated one from the Materials Project"}, "ground_state": {"method": "r²SCAN+U", "program": "dft", "energy_above_hull_meV_per_atom": 3, "magnetic_order": "antiferromagnetic"}, "run_times": {"this_property": ["HSE06 single point (88 atoms, 4 k-points, spin-polarised): 2.7 min on 16 vCPUs (AMD EPYC).", "HSE06 DFPT permittivity and Born charges with their ground state (88 atoms, 4 k-points, further k-points of its own for the field's response, spin-polarised): 33 min on 32 vCPUs (AMD EPYC).", "Together these used 18 vCPU-hours."]}}